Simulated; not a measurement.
{"formula": "HfBe", "space_group": "Cmcm", "property": "orbital make-up of the electronic states", "method": {"name": "r²SCAN, with Löwdin's projections of the states", "program": "our DFT code", "known_error": "In our tests on 61 crystals, our DFT code and VASP agreed within 0.05 eV on a centre and 1 point on a share nine times in ten, but another choice of orbitals often changes a share by 10 to 60% of itself, and typically moves a centre by 0.1 eV, or by 0.3 for an early metal's d and 0.7 for a metal's p."}, "notes": ["Our DFT code projects the states on free atoms' orbitals, made orthogonal by Löwdin's method, and our own script averages over energy, so counts and shares are approximate.", "A shell's centre is the mean energy of the middle 80% of its filled states, over all its element's atoms, and its marks are the means around their 10% and 90% points. Its count includes its share of the bonds, so a formally empty shell has one too.", "Energies are from the Fermi level, and states are counted down to −17 eV. A shell may have gaps between its marks, so its centre is a mean and needn't be a level. Weight in a distant band can pull a mark far out, and the centre too.", "Densities of states are of both spins, and are converged to about 5%, except beside narrow peaks and in dips. Those at the Fermi level are averaged over about 0.1 eV, so beside a steep edge they take in its tail.", "The rest of the states lies in shells that aren't named, such as most elements' outer s, or in no orbital, as between the atoms. Most metals' empty p shells aren't projected on, so their neighbours' counts and shares take in part of that weight.", "These states are calculated without spin–orbit coupling, which would split Hf 5d.", "The remaining notes are on the crystal's structure and ground state.", "A real form can lie above another if it is made at high pressure or temperature. DFT can also misrank two forms, as r²SCAN puts rutile above anatase, and hcp Co above bcc."], "caution": "The crystal's structure or ground state is in some doubt; see the notes after the results.", "values": {"filled_shells": {"Hf 5d": {"electrons_per_atom": 2.8, "centre_eV": -1.54, "lower_mark_eV": -4.0, "upper_mark_eV": -0.3}}, "states_at_the_fermi_level_per_eV_per_atom": 0.84, "mean_states_per_eV_per_atom_in_ranges_from_the_fermi_level": {"−1.5 to 0 eV": 0.88, "−0.3 to 0 eV": 0.81, "0 to 0.3 eV": 0.83, "0 to 1.5 eV": 0.55}, "shares_at_the_fermi_level_percent": {"Hf 5d": 71, "the rest": 29}, "states_at_the_fermi_level_per_eV_per_atom_of_its_element": {"Hf 5d": 1.19}}, "structure": {"cell": {"a": 3.317, "b": 10.032, "c": 3.729}, "sites": [["Hf", "4c", 0, 0.1503, 0.25], ["Be", "4c", 0, 0.439, 0.25]], "relaxed_in": "r²SCAN", "starting_structure": "a calculated one from the Materials Project"}, "ground_state": {"method": "r²SCAN", "program": "our DFT code", "energy_above_hull_meV_per_atom": 45, "magnetic_order": "ferromagnetic", "kind_of_order_is_decided_in_this_method": false}, "notes_on_the_results": {"notes": ["Within 1.5 eV of the Fermi level the density of states, per eV and atom and averaged over about 0.1 eV, is highest (1.15) at −0.50 eV. It stays above half of that from −1.53 to +0.68 eV, which reaches beyond those 1.5 eV. Within 1.5 eV of the Fermi level it is lowest (0.34) at the upper end of that range.", "The remaining notes are on the crystal's structure and ground state.", "Another structure of this formula, one built by analogy in space group Pm-3m, lies 7 meV per atom below the crystal.", "The magnetic order is undecided, since the lowest states are too close to rank with confidence. DFT often gives a metal weak moments that the real one lacks, so this one's may not be real."]}, "run_times": {"this_property": ["Our DFT code, r²SCAN single point with density of states (4 atoms, 1,210 k-points, 7,938-point k-mesh for the density of states, spin-polarised): 42 s on 16 vCPUs (AMD EPYC)."]}}